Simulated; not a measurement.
{"formula": "BaIr3Ge2", "space_group": "P6/mmm", "property": "relaxed structure and formation energy", "method": {"name": "r²SCAN", "program": "our DFT code", "known_error": "On alloys and other crystals with few anions or none in our tests, it missed measured formation enthalpies by 0.05 eV per atom and volumes by 1.5% on average. Its competing phases and elements may have used any of our builds. Put on one zero, their energies agreed within 0.13 meV per atom in nine of ten, but about one magnetic run in fifty ended in another state."}, "notes": ["A learned potential took the relaxation's first steps, and DFT finished it. No distortion of lower symmetry was looked for, except any that an order of spins or orbitals brings, so the crystal may be unstable against one.", "The values with spin–orbit coupling rest on a further run, with no atom moved. All the others leave it out. In our tests on six compounds, our DFT code and VASP differed by 0.01 eV per atom on average in the coupling's effect on the formation energy.", "The hull is built from a list of measured and predicted phases of these elements, in the same method. Most of those were relaxed by a learned potential and then loosely by DFT, which in a few left the potential's cell as it was.", "In our tests the cohesive energies of 22 transition metals missed by 0.4 eV per atom on average, and a compound carries its elements' errors in proportion.", "The states at the Fermi level are averaged over about 0.1 eV.", "The formation energy is relative to bcc Ba, fcc Ir and diamond Ge.", "Our list of phases has no other structure of this formula, so none was compared."], "values": {"formation_energy_eV_per_atom": -0.494, "energy_above_hull_meV_per_atom": 90, "cohesive_energy_eV_per_atom": 5.69, "band_gap_eV": 0.0, "states_at_fermi_level_per_eV_per_atom": 0.3, "unenhanced_sommerfeld_coefficient_mJ_per_K2_per_mol_of_atoms": 0.72, "density_g_per_cm3": 12.93, "volume_Å3_per_atom": 18.39, "magnetic_order": "none", "formation_energy_with_spin_orbit_eV_per_atom": -0.468, "band_gap_with_spin_orbit_eV": 0.0, "states_at_fermi_level_with_spin_orbit_per_eV_per_atom": 0.3, "dimensions_of_bonding": 3, "is_polar": false, "nearest_neighbours_Å": {"Ir–Ge": 2.52, "Ba–Ge": 3.37}, "neighbours": {"Ba": "6 Ge at 3.37 Å, 12 Ir at 3.47 Å and 2 Ba at 3.75 Å", "Ir": "4 Ge at 2.52 Å, 4 Ir at 2.91 Å and 4 Ba at 3.47 Å", "Ge": "6 Ir at 2.52 Å, 3 Ge at 3.37 Å and 3 Ba at 3.37 Å"}, "lowest_mixture_of_other_formulas": [{"formula": "BaIr2Ge2", "space_group": "P2_1/c", "share_of_atoms": 0.833, "formation_energy_eV_per_atom": -0.701, "structure_is_by_analogy": true}, {"formula": "Ir", "share_of_atoms": 0.167}], "energy_above_that_mixture_meV_per_atom": 90}, "structure": {"cell": {"a": 5.829, "c": 3.75}, "sites": [["Ba", "1a", 0, 0, 0], ["Ir", "3g", 0.5, 0, 0.5], ["Ge", "2c", "1/3", "2/3", 0]], "relaxed_in": "r²SCAN", "before_relaxation": {"source": "a calculated one from the Alexandria database", "space_group": "P6/mmm", "cell": {"a": 5.867, "c": 3.802}, "sites": [["Ba", "1a", 0, 0, 0], ["Ir", "3g", 0.5, 0, 0.5], ["Ge", "2c", "1/3", "2/3", 0]]}}, "notes_on_the_results": {"notes": ["No lower state came from starting with parallel spins."]}, "run_times": {"relaxation_and_ground_state": ["The learned potential PET-MAD, first guess at the structure, which DFT may not use (6 atoms): 14 s on 4 vCPUs (AMD EPYC).", "Our DFT code, r²SCAN single point, 5 runs (6 atoms): from 7 s (96 k-points, spin-polarised) to 27 s (360 k-points, spin-polarised, light settings) on 4 vCPUs (Intel Xeon), summing to 80 s.", "Our DFT code, r²SCAN relaxation (6 atoms, 490 k-points, 4 steps): 13 s on 4 vCPUs (AMD EPYC).", "Our DFT code, r²SCAN relaxation (6 atoms, 1,053 k-points, 3 steps): 5 s on 16 vCPUs (AMD EPYC).", "Our DFT code, r²SCAN single point with band energies (6 atoms, 539 k-points, bands at 180 k-points): 9 s on 4 vCPUs (AMD EPYC).", "Our DFT code, r²SCAN single point with density of states (6 atoms, 200 k-points, 1,600-point k-mesh for the density of states): 15 s on 4 vCPUs (Intel Xeon).", "Our DFT code, r²SCAN+SOC single point with density of states (6 atoms, 200 k-points, 1,600-point k-mesh for the density of states): 10 s on 16 vCPUs (AMD EPYC).", "Together these used 13 vCPU-minutes."]}}